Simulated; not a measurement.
{"step": "Ir(MeCp)(chd)* → Ir(cyclo[C(CH2)CHCHCHCH])(chd)* + H*", "covered_by": "(MeCp)*, 3 in the cell, or 1.6 a nm²", "abbreviations": {"MeCp": "methylcyclopentadienyl, C6H7", "chd": "1,3-cyclohexadiene, C6H8"}, "face": "Ir(211)", "about": "Part of a network of reactions for the thermal atomic layer deposition of Ir on itself. The slab was cut from the crystal at rev-vdW-DF2's lattice (a = 3.859 Å), and is 8.5 Å thick, with its lowest 50% of atoms held. It has (111) terraces three atoms wide, between (100) steps. In rev-vdW-DF2's tests of this slab with Cl, CO and an adatom, a finer k-mesh than the energies' moved an energy of adsorption by up to 0.008 eV (0.4%), a wider cell (where the site was the same) by 0.009 eV (0.5%), and more held layers by 0.02 eV (1.2%), where the percentages are of those energies' mean size.", "method": "Plane-wave PAW DFT in our DFT code. rev-vdW-DF2 made the structures and vibrations, from starts that learned potentials proposed, and r²SCAN+rVV10, optB88-vdW and RPBE are single points on those structures. optB88-vdW is close kin to rev-vdW-DF2, so their agreement shows little. RPBE has no dispersion, so it binds large fragments too weakly, to the slab and to each other. A star marks what is adsorbed. Energies are electronic, with no zero-point energy unless they say so. PET-MAD ran with D3 dispersion. The slab is Ir120, with its lowest 60 atoms held, in a cell of 1.82 nm² by 27.5 Å, with a dipole correction. Its k-mesh is 2×2 shifted for structures and 2×2 shifted for energies, which are extrapolated from a Gaussian smearing of 0.2 eV. Each energy had a search for lower electronic states. rev-vdW-DF2's also tested for a magnet, and the other methods have spin only where it found one. In a bond or a structure the slab's atoms are marked (s) and the layer's (l), and z is from the slab's highest atom under the layer alone. Atoms count as bonded within 1.22 times the sum of their covalent radii plus 0.1 Å, and hollows of different stacking aren't told apart. Wavenumbers are with the slab held still, so by the reduced mass the stretch of a bond to one of its atoms is too low, by up to about half where that atom is much the lighter. The layer is held still too, so the stretch of a heavy atom's bond to one of its light atoms can be several times too low. The layer's copies are spectators, and whatever the equation names is added to them. Every structure has that same count, which stay whole on the slab but are arranged anew, and its energy is taken against the layer alone, as its own search arranged it, which needn't be the lowest way. What is added can squeeze the spectators into the rest of a small cell, which can cost more than on a wide face at this coverage. Only a metal atom that is added, bare or in a complex, may bond to spectators, and not if one of its ligands is their like. Any other bond to one counts as another species, and so as another step. Whether such a layer would form, or last at a process's temperature, isn't tested here. Each reactant and product is at its lowest found, in a cell of its own with the whole layer. But Ir(MeCp)(chd)* was sought by landing the free molecule, so a lower form may lie behind a barrier. A path may pass through such a form, and the values still count from the given one.", "the_layer_alone_in_rev-vdW-DF2": {"copies_by_their_bonds": {"C to 1 Ir (×5)": 2, "C to 1 Ir (×4)": 1}}, "search": "The learned potential PET-MAD began 18 scans and 40 guesses with the bonds half made, tried tops in 64 further arrangements of the spectators, and refined the lowest. DFT tried 3 of its lowest paths, and a lower one may exist. Moves between sites, of the spectators too, are taken to be faster than the step.", "known_errors": ["Against 15 barriers of small molecules on Ru, Rh, Ir and NiAl, derived from measurements (three are those of functionals that match molecular beams, one of them RPBE), the mean absolute error was 0.41 eV (46% of the mean size) in rev-vdW-DF2, 0.50 (55%) in r²SCAN+rVV10, 0.35 (39%) in optB88-vdW and 0.16 (18%) in RPBE. On average rev-vdW-DF2 put the 7 from the gas 0.56 eV (77%) too low, the 5 splittings on the surface 0.29 eV (31%) too low and the 3 recombinations 0.28 eV (22%) too high. In rev-vdW-DF2, 29 differences between them of over 0.2 eV (0.87 on average) were 58% off, and 86% had the right sign. So rev-vdW-DF2 missed our pass mark (0.2 eV and 25%, with differences under 50% off and 85% right in sign). RPBE met it. Trends between faces are barely tested. No measured case had a halogen, a precursor or a large ligand, or was on Mo or a silicide.", "In all 26 whole reactions that were checked against tabulated enthalpies (of metal halides, carbonyls and RuO₄), all four methods put the way from the gaseous precursor to the film too far uphill, by a mean 1.6 to 1.9 eV a molecule (47% to 57% of the mean size). Their spread doesn't show this error, and how it's shared among the steps is unknown.", "That check is of clean faces. Among spectators only two values were checked, water's binding among O on Ru and CO's barrier to burning among O on Rh (with 0.44 of a layer, against the measured 0.5), and the mean absolute error was 0.18 eV (20% of the mean size) in rev-vdW-DF2, 0.33 (37%) in r²SCAN+rVV10, 0.18 (21%) in optB88-vdW and 0.27 (30%) in RPBE. These are too few for a pass.", "A lower arrangement may exist. A fragment that is no step's reactant has seldom had such a start.", "Of 161 random states and tops on covered faces, a search twice as long from another seed found one lower by over 0.1 eV for 29 (18%), by 1.12 eV at most, and only a higher one for 25. It found one for 1 of the 2 that had none.", "In 14 random cases with no spin in the narrower cells, VASP's r²SCAN+rVV10 gave the saddles' heights over their two ends within 0.008 eV of this program's on average (1.0% of their mean size), and 0.04 eV at worst."], "outcome": "The top is a saddle that was converged on DFT's forces, with a negative curvature along its mode. DFT relaxations from its two sides gave the structures before and after it. Those could stop at 0.05 eV/Å, so either may be a shelf and no true minimum.", "top_above_the_reactants_eV": {"covered": {"rev-vdW-DF2": 0.94, "r²SCAN+rVV10": 1.05, "optB88-vdW": 0.8}, "clean": {"rev-vdW-DF2": 1.42, "r²SCAN+rVV10": 1.45, "optB88-vdW": 1.57, "RPBE": 1.5}}, "top_above_the_free_molecule_eV": {"covered": {"rev-vdW-DF2": -2.21, "r²SCAN+rVV10": -2.78, "optB88-vdW": -2.15, "RPBE": 1.12, "range": "3.90 eV, 189% of their mean size (0.63 eV without RPBE)", "signs": "differ, but only by RPBE's"}, "clean": {"rev-vdW-DF2": -3.49, "r²SCAN+rVV10": -4.14, "optB88-vdW": -3.21, "RPBE": -0.45}}, "rise_of_the_top_from_the_clean_face_eV": {"rev-vdW-DF2": 1.28, "r²SCAN+rVV10": 1.36, "optB88-vdW": 1.06, "RPBE": 1.57, "range": "0.51 eV, 39% of their mean size (0.30 eV without RPBE)", "signs": "agree"}, "entrance": "PET-MAD pressed the molecule through the layer onto the slab and lifted it off in several ways, and DFT relaxed only the highest point of the lowest one or two, with the height of its centre held and springs that keep its bonds from stretching far, which can raise it. A point whose layer then moved by over 0.8 Å is passed over, so the easiest way in may be lower. It lay 4.9 Å from the slab, and at -0.20 eV against the free molecule in rev-vdW-DF2. So no clear barrier over the gas was seen, but the potential may hide one further in.", "rates": {"about": "By transition-state theory, at kT/h over the highest in free energy of the top and the two sides, with no tunnelling, diffusion or count of equivalent paths. Where two fragments meet, a constant is per site, and is to be multiplied by both coverages. The adsorbate's atoms vibrate harmonically on a rigid slab, with imaginary modes and those under 50 cm⁻¹ raised to that, which understates the entropy of what is loosely bound. They leave out the layer's own vibrations and the entropy of its arrangements. The products apart have no energy here, so no rise to them is counted.", "°C": [200, 300, 400], "forward": {"rev-vdW-DF2_zero_point_change_to_the_top_eV": -0.12, "rev-vdW-DF2_prefactor_over_the_top_at_300_°C_per_s": "6.7e+13", "log10_rate_constant_per_s": {"rev-vdW-DF2": [5.1, 6.7, 7.8], "r²SCAN+rVV10": [3.8, 5.6, 6.9], "optB88-vdW": [6.5, 7.9, 8.8], "RPBE": [13.0, 13.1, 13.1], "range": [9.2, 7.5, 6.2], "range_without_RPBE": [2.7, 2.3, 1.9]}}, "from_the_gas": {"about": "Of an ideal gas that is trapped at every collision, and then either leaves or takes this step, on 15 sites a nm². It assumes a free way to where the path begins, which may be a ready hole in the layer, so the real chance may be orders of magnitude lower.", "collisions_per_site_and_s_at_10_Pa": [4300.0, 3900.0, 3600.0], "log10_chance_per_collision_if_the_way_in_is_free": {"rev-vdW-DF2": [0.0, 0.0, 0.0], "r²SCAN+rVV10": [0.0, 0.0, 0.0], "optB88-vdW": [0.0, 0.0, 0.0], "RPBE": [-19.8, -17.6, -16.0], "range": [19.8, 17.6, 16.0], "range_without_RPBE": [0.0, 0.0, 0.0]}}}, "in_rev-vdW-DF2": {"apart": {"Ir(MeCp)(chd)*": "Ir to 5 Ir; C to 1 Ir (×7)", "H*": "H to 2 Ir"}, "along_the_path": {"before": {"eV_against_the_top_on_the_structures_mesh": -0.52, "parting_C2–H5_Å": 1.11, "bonded": "Ir to 4 Ir; C to 1 Ir (×4)"}, "top": {"eV_against_the_top_on_the_structures_mesh": 0.0, "parting_C2–H5_Å": 1.5, "bonded": "Ir to 4 Ir; C to 1 Ir (×5); H to 1 Ir"}, "after": {"eV_against_the_top_on_the_structures_mesh": -0.8, "parting_C2–H5_Å": 2.75, "bonded": "Ir to 4 Ir; C to 1 Ir (×4); H to 2 Ir"}}, "at_the_top": {"bonds_to_the_slab_Å": {"Ir1–Ir(s)": [2.65, 2.67, 2.96, 2.99], "C2–Ir(s)": [2.43], "H5–Ir(s)": [1.64], "C6–Ir(s)": [2.08], "C7–Ir(s)": [2.39], "C9–Ir(s)": [2.18], "C11–Ir(s)": [2.13]}, "own_bonds_Å": {"C2–C6": 1.5, "C6–C7": 1.48, "C7–C9": 1.44, "C9–C11": 1.5, "Ir1–C13": 2.2, "C6–C13": 1.51, "C11–C13": 1.51, "Ir1–C15": 2.19, "Ir1–C17": 2.17, "C15–C17": 1.44, "Ir1–C19": 2.21, "C17–C19": 1.42, "C19–C21": 1.52, "C21–C24": 1.54, "Ir1–C27": 2.21, "C15–C27": 1.43, "C24–C27": 1.52}, "bader_charge_e": -0.09, "bader_charges_e": {"Ir1": 0.32, "C2": -0.08, "C6": -0.09, "C7": -0.11, "C9": -0.09, "C11": -0.09, "C13": -0.06, "C15": -0.12, "C17": -0.1, "C19": -0.06, "C21": 0.05, "C24": 0.05, "C27": -0.08}, "work_function_eV": {"the_layer_alone": 4.12, "with_it": 3.75}, "wavenumbers_cm-1": "838i 51 60 73 95 112 130 135 169 225 253 269 314 323 340 344 350 427 438 449 505 540 554 576 590 611 679 719 726 766 786 799 800 824 843 863 871 891 908 914 925 953 975 987 996 1005 1033 1041 1049 1090 1101 1107 1124 1150 1199 1212 1215 1233 1249 1283 1290 1303 1325 1371 1379 1393 1417 1447 1457 2033 2911 2924 2940 2948 2965 2991 3002 3021 3021 3033 3042 3049 3068 3085", "to_the_nearest_spectators_Å": ["H8–H(l) 1.91", "H12–H(l) 1.99", "H28–H(l) 2.40"], "structure_Å": "Ir1 0.00 0.00 1.19; C2 -2.90 2.43 2.14; H3 -2.21 2.63 2.97; H4 -3.90 2.82 2.38; H5 -2.07 3.49 1.49; C6 -2.89 0.98 1.76; C7 -4.15 0.28 1.44; H8 -5.12 0.77 1.56; C9 -3.95 -1.15 1.51; H10 -4.73 -1.84 1.83; C11 -2.51 -1.38 1.87; H12 -2.32 -2.20 2.58; C13 -1.92 -0.05 2.27; H14 -1.68 0.07 3.33; C15 1.83 0.66 2.18; H16 2.62 1.20 1.63; C17 1.77 -0.77 2.18; H18 2.47 -1.37 1.60; C19 0.64 -1.30 2.85; H20 0.44 -2.37 2.70; C21 0.29 -0.73 4.22; H22 -0.68 -1.10 4.56; H23 1.03 -1.13 4.94; C24 0.34 0.81 4.19; H25 -0.63 1.24 4.50; H26 1.07 1.20 4.92; C27 0.73 1.31 2.81; H28 0.63 2.39 2.64; Ir(s) 0.11 1.37 -1.47; Ir(s) 0.62 -1.32 -1.39; Ir(s) -2.07 0.95 -0.16; Ir(s) -1.60 -1.76 -0.01; Ir(s) -2.72 3.53 -0.02; Ir(s) -4.06 -0.88 -0.65; H(l) -6.37 -0.66 1.32; H(l) -2.84 -4.06 2.10; H(l) 2.49 3.82 2.15"}}, "notes": ["In RPBE the reactant lies above the free molecule at this structure, so barriers and rates from that state mean little there."], "doubts": ["Some of these results are doubtful; see the notes after them."], "notes_on_the_results": {"doubts": ["Ir(MeCp)(chd)* has a ring that lies on the surface, and holds its Ir by only one carbon, so it's well on the way to splitting.", "Ir(MeCp)(chd)* on the clean face has a ring that lies on the slab, and holds its Ir by only one carbon, so it's well on the way to splitting.", "In rev-vdW-DF2 1 of 4 starts of Ir(MeCp)(chd)* on the clean face didn't stay as they were. The lowest of those became Ir(chd)* + (MeCp)*, 0.50 eV above the given state, which may be short-lived."]}, "run_times": ["a search for a fragment's layers with the learned potential PET-MAD (224 atoms): 5,634 s on 16 vCPUs (AMD EPYC).", "anneals by molecular dynamics, and relaxations with a learned potential, and not DFT (159 atoms): 67 s on one shared H100.", "relaxations with a learned potential, and not DFT (159 atoms): 1 s on one shared H100.", "rev-vdW-DF2 relaxation of a slab in our DFT code, 4 runs (159 atoms): 487 to 920 s each on 16 vCPUs (AMD EPYC).", "rev-vdW-DF2 single point on a slab in our DFT code, with a search for lower electronic states, 3 runs (159 to 187 atoms): 248 to 1,814 s each on 16 vCPUs (AMD EPYC, Intel Xeon).", "a search for a fragment's poses with the learned potential PET-MAD (148 atoms): 3,500 s on 16 vCPUs (Intel Xeon).", "a search for a step's saddles with the learned potential PET-MAD, 2 runs (148 to 187 atoms): 1,125 to 2,781 s each on 16 vCPUs (AMD EPYC, Intel Xeon).", "a search for a fragment's poses among spectators with the learned potential PET-MAD (187 atoms): 2,254 s on 16 vCPUs (AMD EPYC).", "rev-vdW-DF2 search for a saddle and its ends in our DFT code, with the learned potential PET-MAD choosing the steps (187 atoms): 9,794 s on 16 vCPUs (Intel Xeon).", "r²SCAN+rVV10 single point on a slab in our DFT code, with a search for lower electronic states, 2 runs (159 to 187 atoms): 368 to 450 s each on 16 vCPUs (AMD EPYC).", "optB88-vdW single point on a slab in our DFT code, with a search for lower electronic states, 2 runs (159 to 187 atoms): 122 to 200 s each on 16 vCPUs (AMD EPYC).", "RPBE single point on a slab in our DFT code, with a search for lower electronic states, 2 runs (159 to 187 atoms): 91 to 141 s each on 16 vCPUs (AMD EPYC, Intel Xeon).", "rev-vdW-DF2 force constants of an adsorbate by finite differences in our DFT code, 5 runs (187 atoms): 1,531 to 4,471 s each on 16 vCPUs (AMD EPYC, Intel Xeon)."]}